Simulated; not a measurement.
{"formula": "Ba3Si2As4", "space_group": "C2/c", "property": "orbital make-up of the electronic states", "method": {"name": "r²SCAN+rVV10, with Löwdin's projections of the states", "program": "our DFT code", "known_error": "In our tests on 61 crystals, our DFT code and VASP agreed within 0.05 eV on a centre and 1 point on a share nine times in ten, but another choice of orbitals often changes a share by 10 to 60% of itself, and typically moves a centre by 0.1 eV, or by 0.3 for an early metal's d and 0.7 for a metal's p."}, "notes": ["Our DFT code projects the states on free atoms' orbitals, made orthogonal by Löwdin's method, and our own script averages over energy, so counts and shares are approximate.", "A shell's centre is the mean energy of the middle 80% of its filled states, over all its element's atoms, and its marks are the means around their 10% and 90% points. Its count includes its share of the bonds, so a formally empty shell has one too.", "Energies are from the valence-band top, and states are counted down to −17 eV. A shell may have gaps between its marks, so its centre is a mean and needn't be a level. Weight in a distant band can pull a mark far out, and the centre too.", "The shares of the highest filled and the lowest empty state are means over any states that are degenerate with them. Those within 0.3 eV can differ, since a flatter band nearby can outweigh that state.", "The rest of the states lies in shells that aren't named, such as most elements' outer s, or in no orbital, as between the atoms. Most metals' empty p shells aren't projected on, so their neighbours' counts and shares take in part of that weight.", "The empty d shell of Ba is projected on for the shares, and not for the counts.", "The d shell of Ba is wide enough to take in part of the neighbours' states, so its weight in the filled states can be too high.", "These states are calculated without spin–orbit coupling, which would split Ba 5p."], "caution": "The crystal's structure or ground state is in some doubt; see the notes after the results.", "values": {"filled_shells": {"Ba 5p": {"electrons_per_atom": 6.0, "centre_eV": -12.99, "lower_mark_eV": -13.3, "upper_mark_eV": -12.2}, "Si 3p": {"electrons_per_atom": 2.5, "centre_eV": null, "lower_mark_eV": null, "upper_mark_eV": -1.5}, "As 4s": {"electrons_per_atom": 1.7, "centre_eV": -9.7, "lower_mark_eV": -12.3, "upper_mark_eV": -5.5}, "As 4p": {"electrons_per_atom": 4.4, "centre_eV": -1.56, "lower_mark_eV": -5.0, "upper_mark_eV": -0.3}}, "shares_within_0.3_eV_of_the_valence_band_top_percent": {"As 4p": 73, "Ba 5d": 14, "Si 3p": 4, "the rest": 9}, "shares_within_0.3_eV_of_the_conduction_band_bottom_percent": {"Ba 5d": 70, "As 4p": 10, "Si 3p": 8, "As 4s": 1, "the rest": 11}, "shares_of_the_highest_filled_state_percent": {"As 4p": 66, "Ba 5d": 15, "Si 3p": 6, "the rest": 14}, "shares_of_the_lowest_empty_state_percent": {"Ba 5d": 72, "Si 3p": 8, "As 4p": 8, "As 4s": 1, "the rest": 10}}, "structure": {"cell": {"a": 9.566, "b": 17.481, "c": 7.718, "beta": 122.58}, "sites": [["Ba", "4e", 0, 0.0565, 0.25], ["Ba", "4e", 0, 0.5659, 0.25], ["Ba", "4e", 0, 0.8097, 0.25], ["Si", "8f", 0.148, 0.3186, 0.3435], ["As", "8f", 0.2394, 0.4276, 0.2545], ["As", "8f", 0.2455, 0.198, 0.2945]], "relaxed_in": "r²SCAN+rVV10", "starting_structure": "a measured one from the Crystallography Open Database"}, "ground_state": {"method": "r²SCAN+rVV10", "program": "our DFT code", "energy_above_hull_meV_per_atom": 0, "magnetic_order": "none"}, "notes_on_the_results": {"notes": ["Part of Si 3p lies far down, among the s bands, which pull its lower mark down to −10.3 eV, and can pull its centre too, which comes out at −4.24 eV, so neither is given as a value.", "The highest energy at which Ba 5p holds most of the states is −12.68 eV, and the next band begins 0.50 eV above that.", "The remaining notes are on the crystal's structure and ground state.", "At its size, the gap in r²SCAN+rVV10 is typically 20 to 40% too narrow, by our tests, and can be under half the real one."]}, "run_times": {"this_property": ["Our DFT code, r²SCAN+rVV10 single point with density of states, 2 runs (18 atoms, 4×4×4 k-mesh, 8×8×8 k-mesh for the density of states): 67 to 74 s each on 16 vCPUs (AMD EPYC).", "Of these, the runs added for the analysis of the shells (methods run: r²SCAN+rVV10) used 20 vCPU-minutes.", "Of these, the runs added for the analysis of the band edges (methods run: r²SCAN+rVV10) used 18 vCPU-minutes.", "A calculation may also rest on runs that weren't added for it."]}}